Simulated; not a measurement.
{"formula": "Nb14RhIr", "space_group": "Cmmm", "property": "electric field gradients and quadrupole couplings", "method": {"name": "r²SCAN", "program": "dft", "known_error": "These runs use's own PAW data, which differ from the ground state's."}, "notes": ["The gradients are for atoms at rest. Vzz is the tensor's principal value of largest size. A coupling is the size of eQVzz/h, for the isotope's tabulated quadrupole moment Q (Stone, IAEA, INDC(NDS)-0833, 2021). A site's number counts its element's sites in the structure's order.", "Spin–orbit coupling is left out, which can move the gradients at and beside Ir. In our tests it moved some heavy elements' by next to nothing, and Bi's in Bi₂Se₃ by over half."], "caution": "Some of these results are doubtful; see the notes after them.", "structure": {"cell": {"a": 6.56, "b": 9.285, "c": 9.146}, "sites": [["Nb", "2a", 0, 0, 0], ["Nb", "2b", 0.5, 0, 0], ["Nb", "4e", 0.25, 0.25, 0], ["Nb", "4f", 0.25, 0.25, 0.5], ["Nb", "8n", 0, 0.2501, 0.2553], ["Nb", "8o", 0.2495, 0, 0.2577], ["Rh", "2c", 0.5, 0, 0.5], ["Ir", "2d", 0, 0, 0.5]], "relaxed_in": "r²SCAN", "starting_structure": "a calculated one from the Alexandria database"}, "values": {"sites": {"Nb1": {"Vzz_1e21_V_per_m2": null}, "Nb2": {"Vzz_1e21_V_per_m2": 1.54, "asymmetry": 0.76, "isotope": "93Nb", "quadrupole_coupling_size_MHz": 11.9, "highest_NQR_line_MHz": 1.89}, "Nb3": {"Vzz_1e21_V_per_m2": -0.99, "asymmetry": 0.33, "isotope": "93Nb", "quadrupole_coupling_size_MHz": 7.7, "highest_NQR_line_MHz": 1.27}, "Nb4": {"Vzz_1e21_V_per_m2": -2.36, "asymmetry": 0.47, "isotope": "93Nb", "quadrupole_coupling_size_MHz": 18.3, "highest_NQR_line_MHz": 2.99}, "Nb5": {"Vzz_1e21_V_per_m2": -3.92, "asymmetry": 0.54, "isotope": "93Nb", "quadrupole_coupling_size_MHz": 30.3, "highest_NQR_line_MHz": 4.93}, "Nb6": {"Vzz_1e21_V_per_m2": -1.99, "asymmetry": 0.51, "isotope": "93Nb", "quadrupole_coupling_size_MHz": 15.4, "highest_NQR_line_MHz": 2.51}, "Rh": {"Vzz_1e21_V_per_m2": 8.26, "asymmetry": 0.58}, "Ir": {"Vzz_1e21_V_per_m2": 24.6, "asymmetry": 0.32, "Vzz_axis": "along a", "isotope": "191Ir", "quadrupole_coupling_size_MHz": 486, "highest_NQR_line_MHz": 247}}}, "ground_state": {"method": "r²SCAN", "program": "dft", "energy_above_hull_meV_per_atom": 28, "magnetic_order": "none"}, "notes_on_the_results": {"notes": ["In 10²¹ V/m², Vzz comes out as −0.91 (asymmetry 0.52) at Nb1. That isn't given as a value, since it changes much with the k-points.", "By Löwdin's projections in the DFT code, Ir's d orbitals hold 7.85 electrons, and dxy + dx²−y² − (dxz + dyz)/2 − dz² is −0.01, with z along the axis of Vzz. These counts move charge from anions to cations, so they compare only between sites with like neighbours, and to about 0.03 electron. A positive imbalance makes Vzz more positive, but uneven p orbitals, which aren't counted, often outweigh it.", "The gradient at Ir is less sure than the known error says.", "At Nb2, Nb3, Nb4, Nb5, Nb6 and Rh, a coarser mesh of k-points may change the gradient by up to a quarter, or by 0.04 × 10²¹ V/m² where it is small."]}, "run_times": {"this_property": ["r²SCAN single point with electric field gradients (16 atoms, 847 k-points): 4.5 min on 4 vCPUs (Intel Xeon).", "r²SCAN single point with electric field gradients on a coarser k-mesh as a check (16 atoms, 360 k-points): 97 s on 4 vCPUs (Intel Xeon).", "r²SCAN single point (16 atoms, 800 k-points): 77 s on 16 vCPUs (Intel Xeon).", "Together these used 45 vCPU-minutes."]}}